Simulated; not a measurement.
{"formula": "La5IrGa2", "space_group": "Pbam", "property": "optical response and colour of a metal", "method": {"name": "r²SCAN", "program": "dft", "known_error": "In our tests on 21 metals, its reflectance near 633 nm missed the measured one by 4 percentage points in the median, but by 19 to 28 in copper, TiN and AuAl₂, and in an earlier test by 38 in VN."}, "notes": ["The spectrum is that of independent particles, without local fields or spin–orbit coupling. The free electrons' damping isn't calculated, but taken as 0.1 eV. The transitions between bands are smeared by 0.1 eV, and their lifetimes, which would smooth peaks and dips, are left out.", "A reflectance is a flat surface's at normal incidence, and the colour is that of its mirror reflection in daylight. They and ε are means over polarisations. The film is free-standing and has that mean ε, and the sunlight is AM1.5G. The sphere is far smaller than the wavelength, and a value for a range is a mean over photon energy.", "r²SCAN misplaces the f levels of La, so the transitions from or to them are unreliable.", "The lowest plasmon is taken as the first energy at which ε₁ rises through zero with an ε₂ under 2, or under 5 if that zero is sharp. The strongest peak of energy loss can lie far higher. Over 8 eV ε₁ often grazes zero, so the plasmon can be many eV wide, and another zero could have counted. Its energy hasn't been tested against measurement."], "structure": {"cell": {"a": 8.088, "b": 12.32, "c": 4.78}, "sites": [["La", "2a", 0, 0, 0], ["La", "4g", 0.145, 0.2959, 0], ["La", "4h", 0.1868, 0.5751, 0.5], ["Ir", "2c", 0, 0.5, 0], ["Ga", "4h", 0.071, 0.8326, 0.5]], "relaxed_in": "r²SCAN", "starting_structure": "a calculated one from the Alexandria database"}, "values": {"unscreened_plasma_energy_of_free_electrons_eV": 2.0, "least_unscreened_plasma_energy_over_polarisations_eV": 1.91, "polarisation_of_plasmon_and_onset": "none, as they are those of the mean ε", "lowest_plasmon_eV": 12.05, "interband_onset_eV": null, "reflectance_percent": {"450 nm": 47, "550 nm": 56, "633 nm": 57, "650 nm": 57}, "permittivity_at_633_nm": {"ε1": -4.0, "ε2": 20}, "interband_ε2": {"0.5 eV": 81, "0.75 eV": 56, "1 eV": 37, "1.25 eV": 29, "1.5 eV": 24, "2 eV": 19, "3 eV": 9.3, "5 eV": 7.8}, "plasmonic_quality_−ε1/ε2_at_633_nm": 0.2, "colour_CIELAB": {"L*": 79, "a*": -2, "b*": 8, "C*": 8}, "sunlight_absorbed_by_an_opaque_piece_percent": 42, "daylight_through_a_10_nm_film_percent": 28, "width_of_hyperbolic_range_eV": 0.0, "absorption_of_a_small_sphere_in_water_um2_per_um3": {"400 to 700 nm": 21, "700 to 1350 nm": 5.4}, "mean_interband_ε2_from_800_to_2500_nm": 43}, "ground_state": {"method": "r²SCAN", "program": "dft", "energy_above_hull_meV_per_atom": 0, "magnetic_order": "none"}, "notes_on_the_results": {"notes": ["The free electrons' plasma energy is 2.00 eV (1.9 along a, 2.0 along b and 2.1 along c). The mean ε₁ first rises through zero at 0.12 eV, but with an ε₂ of 284 that is too damped to count as a plasmon. The lowest zero that is sharp, or has little loss, is the plasmon at 12.05 eV.", "The mean ε₂ of the transitions between bands is already over 1 at 0.3 eV, the lowest energy that is looked at, so no onset is given. A clear window, in which it stays under 1 just above the plasmon, is looked for only where the plasmon lies under 5 eV.", "At 633 nm, depending on the polarisation, it reflects 60% along a, 58% along b and 54% along c, a contrast of 6 points.", "The absorption of a small sphere of it in water has no strong, clear peak between 0.5 and 5 eV, but rises to 67 μm² per μm³ by 5 eV. The sphere's plasmon needs ε₁ near −3.5 and a small ε₂.", "From 0.3 eV, the lowest energy that is looked at, to 1.76 eV, ε₁ is negative for one polarisation and positive for another, and that is the widest of several such stretches. But to count as hyperbolic it has to be larger in size than ε₂ in both, and no such range is 0.05 eV wide. Within that stretch it comes nearest at 0.88 eV, where ε is 13 + 36i along a, −24 + 51i along b and −13 + 42i along c."]}, "run_times": {"this_property": ["r²SCAN single point with independent-particle optics (16 atoms, 120 k-points, 30-point k-mesh for the optics, 359 bands, k·p interpolation between the k-points): 6.4 min on 4 vCPUs (AMD EPYC)."]}}